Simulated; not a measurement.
{"material": "amorphous SiO₂/largely crystalline HfO₂ with an oxide layer of 50% Rb and 50% Zr", "family": "dipole layers between amorphous silica and largely crystalline hafnia", "design": {"dopant": "Rb", "codopant": "Zr", "share": 50}, "added_cations_1e14_per_cm2": {"Rb": 3.63, "Zr": 3.63}, "method": "Learned potentials made this structure. NEP89 quenched the two films, and PET-MAD relaxed them, and then, with every mass set to 25 u, melted the middle of the stack at 5000 K, held it at 3200 K for 4.5 ps, cooled it to 1400 K in 9 ps and then to 100 K, and relaxed it. r²SCAN at 500 eV (PAW, Γ point, dipole correction) then relaxed it for up to 12 steps, towards 0.12 eV/Å. Atoms tagged 0 stayed where the potentials put them, and those tagged 2 moved as one body. The undoped stacks' and crystalline oxides' values were calculated beforehand in the DFT code, with the same PAW files. A threshold shift is the vacuum step of a blank, which is the same stack with a layer of HfO₂, less this stack's.", "check_against_measurements": "This method missed its check: for six elements, differences between mean shifts were 0.32 V off, where 0.25 was allowed and predicting no change gives 0.44. That supports a large change's direction, and not its size. The other quantities are unchecked. No measured shift was compared for Rb. No measured shift was compared for Zr.", "limits": "There is no silicon channel, gate metal or fixed charge, and the layer was put at the interface by hand. The potentials have no explicit long-range electrostatics. PET-MAD's energies favour large dipoles more than r²SCAN's do, so it probably exaggerates differences between layers. The slab's free faces can set its gap. The melt's height is fixed by an assumed volume for each oxide, which the added thickness mostly repeats.", "note": "This is one small glass. Its step scatters from glass to glass by 0.6 to 1.2 V, depending on the layer, so only the mean of many is a prediction. A state's shares are as the DFT code divides it among the atoms, and another division would give other shares.", "zero_of_the_shifts": "The blank only adds HfO₂ to HfO₂, which should shift nothing, yet its vacuum step lies 0.26 ± 0.05 V from that of the stack with no layer, for an unknown cause. So the zero of these shifts is unsure by about that much, and those from the blank were mostly more negative than the measured ones.", "threshold_shift_of_all_cells_V": {"mean": -1.13, "standard_error": 0.084, "cells": 127, "mean_from_the_stack_with_no_layer": -0.869}, "r2SCAN": {"vacuum_step_hafnia_less_silica_eV": -0.949, "slab_gap_eV": 4.283, "highest_filled_state_shares": {"O": 0.94, "Si": 0.0, "Hf": 0.02, "Rb": 0.01, "Zr": 0.04}, "lowest_empty_state_shares": {"O": 0.4, "Si": 0.0, "Hf": 0.6, "Rb": 0.0, "Zr": 0.0}, "threshold_shift_V": -0.876, "largest_force_left_eV_per_angstrom": 0.5, "dopants": {"Rb": {"effective_coordination_number": 5.22, "oxygen_bond_angstrom": 2.922, "share_of_its_oxygens_on_Si": 0.42, "share_of_its_oxygens_on_Hf": 0.53}, "Zr": {"effective_coordination_number": 4.81, "oxygen_bond_angstrom": 2.056, "share_of_its_oxygens_on_Si": 0.23, "share_of_its_oxygens_on_Hf": 0.68}}, "Si_O_Si_bridges": 45, "oxygens_on_one_Si": 6, "O_O_bonds": 0}, "structure_from_the_learned_potentials": {"cell_angstrom": [10.5, 10.5, 29.0], "elements": "O Si O O O O O O Si Si O O O Si O O O Si O O Si O O O Si Si O Si Si Si Si O O O O O O Si Si O Si O Si O O O O O Si Si O O O Si O O O Si O O Si O Si O O Si Si O O O O O Hf O O O Hf O O O O O O O O O Hf O Hf O O O O O O O Hf O O O O O Hf O Hf O O O Hf O Hf Hf Hf O O O Hf O Hf Hf O O O Hf Hf O Hf O Hf O O Hf O O O Hf O Hf Hf Hf O Hf O O O O Rb O O Rb O Zr Zr O O Zr O Zr Rb O Rb O", "tags": "110000110001111101010001101100011000100010010101110001001001010101101000212111222211222212122122111221111212222212121111211221222122111112122111111111111111111111", "positions_angstrom": [[1.724, 5.751, 10.506], [0.807, 1.144, 9.133], [7.84, 9.416, 5.516], [8.157, 5.403, 7.305], [1.144, 0.239, 5.762], [3.814, 4.537, 5.503], [6.889, 8.689, 10.019], [6.604, 0.907, 9.633], [5.002, 1.686, 6.038], [2.759, 5.348, 6.466], [5.724, 2.92, 5.292], [5.537, 8.853, 12.222], [4.561, 9.775, 9.94], [4.162, 9.069, 11.345], [8.566, 4.724, 12.457], [6.826, 6.58, 11.802], [7.448, 3.324, 8.814], [1.622, 2.713, 11.516], [1.737, 1.59, 7.885], [3.065, 9.902, 12.199], [8.158, 5.497, 5.678], [0.932, 2.723, 5.564], [3.029, 6.828, 5.884], [9.314, 5.015, 9.62], [9.8, 8.482, 11.656], [9.995, 9.21, 8.568], [9.834, 8.576, 10.037], [3.224, 6.093, 10.892], [6.322, 9.556, 6.082], [4.019, 7.942, 6.5], [8.679, 4.283, 8.355], [4.668, 5.693, 9.972], [10.207, 7.03, 12.148], [1.177, 5.092, 6.364], [6.14, 9.698, 7.7], [0.122, 8.522, 5.52], [1.411, 1.381, 12.43], [4.744, 5.787, 8.362], [5.435, 4.437, 5.747], [9.903, 0.354, 8.618], [7.007, 5.127, 12.615], [5.652, 0.36, 5.422], [0.051, 3.935, 6.142], [6.036, 3.946, 11.967], [9.838, 3.474, 7.537], [5.047, 3.123, 9.82], [8.956, 8.503, 7.556], [1.538, 0.064, 10.14], [1.591, 10.43, 11.765], [6.158, 2.342, 8.959], [4.578, 7.365, 7.936], [5.369, 8.294, 5.668], [9.338, 4.465, 5.188], [6.891, 8.169, 11.574], [8.583, 6.984, 5.277], [2.973, 9.179, 6.409], [0.766, 2.473, 10.112], [1.333, 9.26, 6.366], [5.412, 1.902, 7.583], [3.248, 2.834, 11.426], [9.041, 8.372, 5.934], [3.423, 7.66, 11.147], [1.845, 1.586, 6.265], [8.273, 8.808, 12.187], [5.596, 4.886, 7.309], [4.582, 3.852, 11.223], [6.063, 9.901, 9.291], [3.397, 1.702, 5.855], [0.336, 9.555, 12.294], [3.217, 5.222, 8.048], [0.969, 8.95, 7.923], [6.674, 5.241, 5.048], [6.502, 7.767, 23.526], [4.406, 5.777, 16.497], [10.458, 6.028, 23.899], [9.473, 6.021, 20.285], [8.171, 9.469, 18.375], [6.716, 2.489, 20.119], [2.4, 9.525, 23.946], [5.205, 9.516, 23.895], [2.718, 4.269, 22.122], [10.499, 4.28, 21.936], [1.386, 9.441, 19.765], [1.902, 4.266, 18.054], [2.401, 6.019, 23.94], [7.974, 0.77, 22.135], [6.5, 0.768, 23.522], [7.646, 9.521, 23.952], [8.11, 6.115, 18.468], [0.005, 0.771, 21.939], [4.352, 0.559, 18.267], [10.45, 2.532, 23.89], [2.724, 0.77, 22.131], [3.966, 7.838, 18.316], [5.255, 7.761, 21.937], [7.977, 7.774, 22.141], [2.894, 9.598, 18.425], [1.4, 2.652, 20.0], [1.7, 0.916, 18.216], [5.248, 4.266, 21.929], [2.394, 2.524, 23.941], [6.674, 9.551, 20.008], [0.336, 0.899, 19.857], [9.363, 2.488, 20.321], [8.184, 2.585, 18.694], [0.007, 7.786, 21.946], [1.896, 9.266, 16.751], [7.971, 4.276, 22.129], [3.839, 6.018, 22.412], [7.642, 2.521, 23.941], [9.089, 6.024, 22.425], [1.251, 4.273, 23.519], [3.314, 5.812, 18.248], [5.254, 0.763, 21.934], [9.451, 7.735, 18.322], [5.204, 6.012, 23.891], [5.489, 7.85, 19.777], [6.978, 0.879, 18.128], [0.163, 7.795, 19.874], [6.186, 4.887, 16.068], [5.199, 2.519, 23.888], [9.365, 9.61, 20.172], [6.655, 2.945, 15.945], [1.256, 7.774, 23.529], [1.251, 0.773, 23.524], [4.154, 5.976, 20.175], [3.84, 9.52, 22.418], [7.646, 6.017, 23.95], [9.084, 2.525, 22.416], [5.587, 0.092, 15.231], [10.456, 9.532, 23.91], [3.835, 2.52, 22.411], [4.126, 2.403, 20.255], [4.414, 4.117, 18.416], [8.998, 9.745, 16.571], [2.988, 2.556, 18.474], [9.505, 4.252, 18.283], [6.496, 4.268, 23.517], [5.583, 0.726, 19.888], [9.093, 9.524, 22.43], [2.725, 7.772, 22.134], [5.668, 4.288, 19.914], [9.623, 1.067, 18.253], [6.682, 6.103, 19.992], [1.471, 6.349, 19.356], [4.132, 9.53, 20.313], [9.612, 4.124, 15.151], [6.476, 5.302, 14.136], [0.255, 1.456, 15.32], [4.208, 8.268, 15.015], [0.866, 3.88, 12.32], [10.286, 5.25, 11.302], [0.305, 0.161, 16.623], [3.789, 5.111, 12.058], [7.796, 5.887, 16.518], [5.479, 1.378, 16.529], [6.99, 4.25, 18.306], [0.428, 4.442, 19.658], [8.126, 0.583, 14.068], [6.89, 7.873, 18.204], [2.546, 3.23, 14.517], [3.69, 2.32, 16.594]]}, "structure_after_r2SCAN": {"cell_angstrom": [10.5, 10.5, 29.0], "elements": "O Si O O O O O O Si Si O O O Si O O O Si O O Si O O O Si Si O Si Si Si Si O O O O O O Si Si O Si O Si O O O O O Si Si O O O Si O O O Si O O Si O Si O O Si Si O O O O O Hf O O O Hf O O O O O O O O O Hf O Hf O O O O O O O Hf O O O O O Hf O Hf O O O Hf O Hf Hf Hf O O O Hf O Hf Hf O O O Hf Hf O Hf O Hf O O Hf O O O Hf O Hf Hf Hf O Hf O O O O Rb O O Rb O Zr Zr O O Zr O Zr Rb O Rb O", "tags": "110000110001111101010001101100011000100010010101110001001001010101101000212111222211222212122122111221111212222212121111211221222122111112122111111111111111111111", "positions_angstrom": [[1.834, 5.612, 10.429], [0.852, 1.118, 9.164], [7.84, 9.416, 5.516], [8.157, 5.403, 7.305], [1.144, 0.239, 5.762], [3.814, 4.537, 5.503], [6.977, 8.64, 9.998], [6.583, 0.864, 9.638], [5.002, 1.686, 6.038], [2.759, 5.348, 6.466], [5.724, 2.92, 5.292], [5.616, 8.661, 12.187], [4.605, 9.608, 9.945], [4.215, 8.904, 11.357], [8.705, 4.525, 12.35], [6.949, 6.412, 11.696], [7.448, 3.324, 8.814], [1.763, 2.566, 11.682], [1.737, 1.59, 7.885], [3.166, 9.839, 12.164], [8.158, 5.497, 5.678], [0.932, 2.723, 5.564], [3.029, 6.828, 5.884], [9.349, 5.008, 9.596], [9.875, 8.32, 11.624], [9.995, 9.21, 8.568], [9.871, 8.527, 10.018], [3.328, 5.977, 10.838], [6.322, 9.556, 6.082], [4.019, 7.942, 6.5], [8.679, 4.283, 8.355], [4.755, 5.792, 9.942], [10.299, 6.845, 12.054], [1.177, 5.092, 6.364], [6.14, 9.698, 7.7], [0.122, 8.522, 5.52], [1.375, 1.193, 12.464], [4.744, 5.787, 8.362], [5.435, 4.437, 5.747], [9.903, 0.354, 8.618], [7.187, 5.022, 12.608], [5.652, 0.36, 5.422], [0.051, 3.935, 6.142], [6.104, 3.812, 12.195], [9.838, 3.474, 7.537], [5.104, 3.088, 9.934], [8.956, 8.503, 7.556], [1.569, -0.019, 10.123], [1.664, 10.286, 11.74], [6.164, 2.317, 8.973], [4.578, 7.365, 7.936], [5.369, 8.294, 5.668], [9.338, 4.465, 5.188], [6.987, 8.015, 11.517], [8.583, 6.984, 5.277], [2.973, 9.179, 6.409], [0.917, 2.41, 10.207], [1.333, 9.26, 6.366], [5.412, 1.902, 7.583], [3.405, 2.548, 11.679], [9.041, 8.372, 5.934], [3.403, 7.523, 11.27], [1.845, 1.586, 6.265], [8.358, 8.626, 12.18], [5.596, 4.886, 7.309], [4.679, 3.597, 11.431], [6.094, 9.83, 9.299], [3.397, 1.702, 5.855], [0.462, 9.34, 12.274], [3.217, 5.222, 8.048], [0.969, 8.95, 7.923], [6.674, 5.241, 5.048], [7.764, 9.036, 23.306], [5.176, 6.947, 16.206], [11.721, 7.298, 23.68], [10.72, 7.245, 20.063], [9.457, 10.715, 18.152], [7.959, 3.67, 19.842], [3.663, 10.794, 23.727], [6.468, 10.785, 23.676], [3.981, 5.538, 21.903], [11.762, 5.549, 21.716], [2.591, 10.694, 19.466], [3.213, 5.471, 17.897], [3.663, 7.288, 23.721], [9.237, 2.039, 21.915], [7.763, 2.037, 23.303], [8.909, 10.79, 23.732], [9.168, 7.435, 18.081], [1.268, 2.041, 21.719], [5.598, 1.858, 18.028], [11.713, 3.801, 23.67], [3.987, 2.039, 21.912], [5.198, 9.107, 18.086], [6.518, 9.031, 21.718], [9.24, 9.044, 21.922], [4.127, 10.867, 18.195], [2.694, 3.888, 19.786], [3.016, 2.231, 17.963], [6.51, 5.535, 21.71], [3.657, 3.793, 23.722], [7.936, 10.76, 19.873], [1.606, 2.182, 19.63], [10.634, 3.8, 20.033], [9.388, 3.807, 18.335], [1.27, 9.055, 21.727], [3.182, 10.564, 16.501], [9.234, 5.545, 21.91], [5.101, 7.288, 22.193], [8.904, 3.79, 23.721], [10.352, 7.294, 22.206], [2.513, 5.542, 23.299], [4.472, 7.126, 18.089], [6.516, 2.032, 21.715], [10.648, 8.923, 18.051], [6.466, 7.281, 23.672], [6.719, 9.135, 19.568], [8.242, 1.943, 17.971], [1.339, 9.007, 19.639], [6.834, 5.711, 16.139], [6.462, 3.789, 23.668], [10.613, 10.83, 19.952], [8.237, 4.016, 16.416], [2.519, 9.044, 23.31], [2.514, 2.042, 23.304], [5.386, 7.242, 20.003], [5.103, 10.789, 22.198], [8.909, 7.286, 23.73], [10.347, 3.794, 22.196], [6.882, 1.296, 14.954], [11.719, 10.802, 23.69], [5.098, 3.789, 22.192], [5.399, 3.743, 20.009], [5.82, 5.527, 18.153], [10.273, 10.985, 16.331], [4.32, 3.825, 18.282], [10.818, 5.43, 17.883], [7.759, 5.538, 23.298], [6.869, 1.932, 19.688], [10.356, 10.794, 22.21], [3.988, 9.041, 21.914], [6.978, 5.581, 19.756], [10.895, 2.265, 18.03], [7.913, 7.473, 19.752], [2.661, 7.615, 19.065], [5.364, 10.82, 20.08], [10.283, 5.108, 14.844], [6.868, 5.394, 14.15], [1.617, 2.792, 15.162], [5.488, 9.446, 14.984], [1.028, 3.8, 12.373], [10.448, 5.063, 11.211], [1.575, 1.434, 16.393], [3.859, 4.935, 11.967], [8.326, 7.009, 16.314], [6.862, 2.469, 16.382], [8.407, 5.565, 18.379], [1.582, 5.632, 19.386], [9.267, 1.205, 13.72], [8.08, 9.22, 17.92], [3.447, 4.933, 14.804], [5.363, 3.883, 16.367]]}, "run_times": ["melt and quench of 2 cells with the learned potential PET-MAD, 64 runs (162 atoms): 2,123 to 4,220 s each on 4 vCPUs (AMD EPYC, Intel Xeon).", "r²SCAN relaxation, 127 runs (162 atoms): 100 to 1,238 s each on 16 vCPUs (AMD EPYC, Intel Xeon).", "HSE06 single point, 4 runs (162 atoms): 411 to 592 s each on 16 vCPUs (AMD EPYC)."]}